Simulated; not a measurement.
{"series": "Ions by the loss of Et from InEtX2, in the gas", "what_changes": "the ligand X", "about": "These values are gathered from the members' own records, and the series may have further members that aren't given here. A pair of members is compared in the methods that have both. The methods disagree on it if two put it in opposite orders, each by more than any stated margin, and it's otherwise too close to tell if one is within that margin. Signs are counted likewise. A percentage is null where the mean size is within the margin. Agreement between methods doesn't show that they're right.", "quantities": [{"quantity": "the threshold at 0 K of dissociative attachment, with the electron on what is lost, in eV", "methods_and_checks": ["A threshold is the least energy that an electron has to bring for the parts at rest, with no barrier or resonance calculated, and a negative one means that the step gives out energy. Single points in PySCF, in a triple-zeta basis with diffuse functions (quadruple zeta for CCSD(T)), on ωB97X-D3(BJ) structures, with a shared spin–orbit shift and, unless the value is vertical, zero-point energy. A member may never have been made. Each ion has the lowest form that any start reached. Other isomers weren't searched for, and may lie lower. Thresholds of attachment aren't checked against measurements."], "members": [{"member": "e⁻ + InH2Et → InH2 + C2H5⁻ (X = H)", "ωB97M-V": 2.75, "PBE0-D3(BJ)": 2.77, "r²SCAN-D4": 2.64, "B2GP-PLYP-D3(BJ)": 2.82, "CCSD(T)": 2.75}, {"member": "e⁻ + InMe2Et → InMe2 + C2H5⁻ (X = Me)", "ωB97M-V": 2.73, "PBE0-D3(BJ)": 2.73, "r²SCAN-D4": 2.6, "B2GP-PLYP-D3(BJ)": 2.76, "CCSD(T)": 2.74}, {"member": "e⁻ + InEtCl2 → InCl2 + C2H5⁻ (X = Cl)", "ωB97M-V": 2.75, "PBE0-D3(BJ)": 2.75, "r²SCAN-D4": 2.64, "B2GP-PLYP-D3(BJ)": 2.79, "CCSD(T)": 2.76}], "agreement": {"margin": 0.05, "all methods": {"on_each_member's_sign": {"agree": 3, "disagree": 0}, "on_each_pair's_order": {"agree": 0, "disagree": 0, "too_close_to_tell": 3}}, "PBE0-D3(BJ) against ωB97M-V": {"on_each_member's_sign": {"agree": 3, "disagree": 0}, "on_each_pair's_order": {"agree": 0, "disagree": 0, "too_close_to_tell": 3}, "mean_difference": 0.00667, "mean_absolute_difference_as_percent_of_the_mean_size": 0.2, "mean_absolute_difference_in_changes_between_members_as_percent_of_their_mean_size": null}, "r²SCAN-D4 against ωB97M-V": {"on_each_member's_sign": {"agree": 3, "disagree": 0}, "on_each_pair's_order": {"agree": 0, "disagree": 0, "too_close_to_tell": 3}, "mean_difference": -0.117, "mean_absolute_difference_as_percent_of_the_mean_size": 4.3, "mean_absolute_difference_in_changes_between_members_as_percent_of_their_mean_size": null}, "B2GP-PLYP-D3(BJ) against ωB97M-V": {"on_each_member's_sign": {"agree": 3, "disagree": 0}, "on_each_pair's_order": {"agree": 0, "disagree": 0, "too_close_to_tell": 3}, "mean_difference": 0.0467, "mean_absolute_difference_as_percent_of_the_mean_size": 1.7, "mean_absolute_difference_in_changes_between_members_as_percent_of_their_mean_size": null}, "CCSD(T) against ωB97M-V": {"on_each_member's_sign": {"agree": 3, "disagree": 0}, "on_each_pair's_order": {"agree": 0, "disagree": 0, "too_close_to_tell": 3}, "mean_difference": 0.00667, "mean_absolute_difference_as_percent_of_the_mean_size": 0.2, "mean_absolute_difference_in_changes_between_members_as_percent_of_their_mean_size": null}}}, {"quantity": "the threshold at 0 K of dissociative ionisation, in eV", "methods_and_checks": ["A threshold is the least energy that an electron has to bring for the parts at rest, with no barrier or resonance calculated, and a negative one means that the step gives out energy. Single points in PySCF, in a triple-zeta basis with diffuse functions (quadruple zeta for CCSD(T)), on ωB97X-D3(BJ) structures, with a shared spin–orbit shift and, unless the value is vertical, zero-point energy. A member may never have been made. Each ion has the lowest form that any start reached. Other isomers weren't searched for, and may lie lower. The check that follows covers only the members that are marked as within it. On 16 measured thresholds of dissociative ionisation (of halomethanes, three hydrides and three carbonyls), ωB97M-V is off by a mean of 0.25 eV (2.1%), which passes the limit of 3% that was set beforehand, as do its trends."], "members": [{"member": "e⁻ + InH2Et → InH2⁺ + C2H5 + 2 e⁻ (X = H)", "ωB97M-V": 9.17, "PBE0-D3(BJ)": 9.08, "r²SCAN-D4": 9.0, "B2GP-PLYP-D3(BJ)": 9.12, "CCSD(T)": 9.21}, {"member": "e⁻ + InMe2Et → InMe2⁺ + C2H5 + 2 e⁻ (X = Me)", "ωB97M-V": 8.31, "PBE0-D3(BJ)": 8.15, "r²SCAN-D4": 8.06, "B2GP-PLYP-D3(BJ)": 8.2, "CCSD(T)": 8.36}, {"member": "e⁻ + InEtCl2 → InCl2⁺ + C2H5 + 2 e⁻ (X = Cl)", "ωB97M-V": 10.6, "PBE0-D3(BJ)": 10.51, "r²SCAN-D4": 10.44, "B2GP-PLYP-D3(BJ)": 10.59, "CCSD(T)": 10.66}], "agreement": {"margin": 0.05, "all methods": {"on_each_member's_sign": {"agree": 3, "disagree": 0}, "on_each_pair's_order": {"agree": 3, "disagree": 0}}, "PBE0-D3(BJ) against ωB97M-V": {"on_each_member's_sign": {"agree": 3, "disagree": 0}, "on_each_pair's_order": {"agree": 3, "disagree": 0}, "mean_difference": -0.113, "mean_absolute_difference_as_percent_of_the_mean_size": 1.2, "mean_absolute_difference_in_changes_between_members_as_percent_of_their_mean_size": 3.1}, "r²SCAN-D4 against ωB97M-V": {"on_each_member's_sign": {"agree": 3, "disagree": 0}, "on_each_pair's_order": {"agree": 3, "disagree": 0}, "mean_difference": -0.193, "mean_absolute_difference_as_percent_of_the_mean_size": 2.1, "mean_absolute_difference_in_changes_between_members_as_percent_of_their_mean_size": 3.9}, "B2GP-PLYP-D3(BJ) against ωB97M-V": {"on_each_member's_sign": {"agree": 3, "disagree": 0}, "on_each_pair's_order": {"agree": 3, "disagree": 0}, "mean_difference": -0.0567, "mean_absolute_difference_as_percent_of_the_mean_size": 0.6, "mean_absolute_difference_in_changes_between_members_as_percent_of_their_mean_size": 4.4}, "CCSD(T) against ωB97M-V": {"on_each_member's_sign": {"agree": 3, "disagree": 0}, "on_each_pair's_order": {"agree": 3, "disagree": 0}, "mean_difference": 0.05, "mean_absolute_difference_as_percent_of_the_mean_size": 0.5, "mean_absolute_difference_in_changes_between_members_as_percent_of_their_mean_size": 0.9}}}, {"quantity": "the threshold at 0 K of dissociative attachment, with the electron on what remains, in eV", "methods_and_checks": ["A threshold is the least energy that an electron has to bring for the parts at rest, with no barrier or resonance calculated, and a negative one means that the step gives out energy. Single points in PySCF, in a triple-zeta basis with diffuse functions (quadruple zeta for CCSD(T)), on ωB97X-D3(BJ) structures, with a shared spin–orbit shift and, unless the value is vertical, zero-point energy. A member may never have been made. Each ion has the lowest form that any start reached. Other isomers weren't searched for, and may lie lower. Thresholds of attachment aren't checked against measurements."], "members": [{"member": "e⁻ + InH2Et → InH2⁻ + C2H5 (X = H)", "ωB97M-V": 1.15, "PBE0-D3(BJ)": 1.06, "r²SCAN-D4": 0.9, "B2GP-PLYP-D3(BJ)": 1.15, "CCSD(T)": 1.12}, {"member": "e⁻ + InMe2Et → InMe2⁻ + C2H5 (X = Me)", "ωB97M-V": 1.26, "PBE0-D3(BJ)": 1.19, "r²SCAN-D4": 0.99, "B2GP-PLYP-D3(BJ)": 1.18, "CCSD(T)": 1.19}, {"member": "e⁻ + InEtCl2 → InCl2⁻ + C2H5 (X = Cl)", "ωB97M-V": -0.8, "PBE0-D3(BJ)": -0.85, "r²SCAN-D4": -1.0, "B2GP-PLYP-D3(BJ)": -0.89, "CCSD(T)": -0.82}], "agreement": {"margin": 0.05, "all methods": {"on_each_member's_sign": {"agree": 3, "disagree": 0}, "on_each_pair's_order": {"agree": 2, "disagree": 0, "too_close_to_tell": 1}}, "PBE0-D3(BJ) against ωB97M-V": {"on_each_member's_sign": {"agree": 3, "disagree": 0}, "on_each_pair's_order": {"agree": 3, "disagree": 0}, "mean_difference": -0.07, "mean_absolute_difference_as_percent_of_the_mean_size": 6.5, "mean_absolute_difference_in_changes_between_members_as_percent_of_their_mean_size": 1.9}, "r²SCAN-D4 against ωB97M-V": {"on_each_member's_sign": {"agree": 3, "disagree": 0}, "on_each_pair's_order": {"agree": 3, "disagree": 0}, "mean_difference": -0.24, "mean_absolute_difference_as_percent_of_the_mean_size": 22.4, "mean_absolute_difference_in_changes_between_members_as_percent_of_their_mean_size": 3.4}, "B2GP-PLYP-D3(BJ) against ωB97M-V": {"on_each_member's_sign": {"agree": 3, "disagree": 0}, "on_each_pair's_order": {"agree": 2, "disagree": 0, "too_close_to_tell": 1}, "mean_difference": -0.0567, "mean_absolute_difference_as_percent_of_the_mean_size": 5.3, "mean_absolute_difference_in_changes_between_members_as_percent_of_their_mean_size": 4.4}, "CCSD(T) against ωB97M-V": {"on_each_member's_sign": {"agree": 3, "disagree": 0}, "on_each_pair's_order": {"agree": 3, "disagree": 0}, "mean_difference": -0.04, "mean_absolute_difference_as_percent_of_the_mean_size": 3.7, "mean_absolute_difference_in_changes_between_members_as_percent_of_their_mean_size": 2.4}}}]}